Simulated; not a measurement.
{"formula": "LiLa2NbO6", "space_group": "P2_1/c", "property": "Seebeck coefficient against doping and temperature", "of": {"carriers": "electrons"}, "method": {"name": "Boltzmann equation at a constant relaxation time, on HSE06's bands with spin–orbit coupling, as our own script fitted them to its levels and r²SCAN's", "program": "The DFT code and BoltzTraP2 26.3.1", "known_error": "In our only tests with gaps over 1 eV in r²SCAN, on three oxides and TiCoSb, whose gaps reach 2.2 eV, it fell short of all 14 measured coefficients, typically by a third."}, "notes": ["BoltzTraP2 interpolated the bands from 224 k-points that symmetry leaves distinct, and misses further points near the edges by about 2 meV.", "Each mass is that of one parabolic band with as many electrons and the same conductivity or Seebeck coefficient.", "The values without an axis are for grains of all orientations side by side. In so low a symmetry the axes are the conductivity's principal ones, which are found anew at each doping and temperature.", "While one sign of carrier conducts, the coefficient depends on how the relaxation time changes with energy, and not on its length. The second set of values has scattering in proportion to the density of states, which in doped crystals missed measurements by more, nearly always falling short, and sometimes had the wrong sign.", "Doping only moves the Fermi level in the static crystal's bands, which is crude at 10²¹ per cm³. Phonon drag and polarons are left out, and whether the crystal can be so doped or so heated isn't calculated.", "The remaining notes are on the crystal's structure and ground state.", "In a wide-gap oxide of Ti, V, Nb, Ta, Mo or W, the gap in r²SCAN is typically 0 to 15% below the measured edge of absorption, by our tests."], "caution": "Some of these results are doubtful; see the notes after them.", "values": {"net_doping_per_cm3": [1e+18, 1e+19, 1e+20, 1e+21], "seebeck_coefficient_microvolt_per_K": {"300 K": [-653, -455, -263, -102], "600 K": [-748, -550, -353, -166], "900 K": [-792, -593, -395, -200]}, "seebeck_coefficient_with_scattering_by_density_of_states_microvolt_per_K": {"300 K": [-570, -373, -185, -37], "600 K": [-675, -477, -280, -100], "900 K": [-733, -534, -337, -147]}, "seebeck_coefficient_by_axis_microvolt_per_K": {"best conducting": {"300 K": [-656, -458, -265, -98], "600 K": [-743, -544, -347, -158], "900 K": [-784, -586, -388, -192]}, "second": {"300 K": [-651, -453, -260, -99], "600 K": [-748, -550, -353, -170], "900 K": [-794, -595, -398, -204]}, "third": {"300 K": [-644, -446, -259, -133], "600 K": [-774, -576, -380, -194], "900 K": [-816, -618, -420, -224]}}, "conductivity_over_relaxation_time_1e18_per_ohm_m_s": {"300 K": [0.011, 0.11, 1.1, 8.8], "600 K": [0.0077, 0.077, 0.76, 6.5], "900 K": [0.0055, 0.055, 0.54, 4.9]}, "conductivity_over_relaxation_time_by_axis_1e18_per_ohm_m_s": {"best conducting": {"300 K": [0.019, 0.19, 1.9, 16], "600 K": [0.013, 0.13, 1.3, 11], "900 K": [0.0091, 0.091, 0.9, 7.9]}, "second": {"300 K": [0.011, 0.11, 1.0, 8.1], "600 K": [0.0072, 0.072, 0.71, 6.1], "900 K": [0.0052, 0.052, 0.51, 4.6]}, "third": {"300 K": [0.0038, 0.037, 0.35, 2.8], "600 K": [0.0028, 0.028, 0.28, 2.5], "900 K": [0.0023, 0.023, 0.23, 2.1]}}, "fermi_level_above_the_conduction_band_bottom_eV": {"300 K": [-0.13, -0.07, 0.0, 0.09], "600 K": [-0.33, -0.21, -0.09, 0.05], "900 K": [-0.56, -0.38, -0.2, -0.01]}, "conductivity_mass_in_electron_masses": {"300 K": [2.5, 2.5, 2.6, 3.2], "600 K": [3.6, 3.6, 3.7, 4.3], "900 K": [5.1, 5.1, 5.2, 5.8]}, "seebeck_mass_in_electron_masses": {"300 K": [3.4, 3.5, 3.5, 3.7], "600 K": [3.6, 3.6, 3.6, 3.6], "900 K": [3.4, 3.4, 3.3, 3.2]}, "highest_power_factor_over_relaxation_time_1e10_W_per_m_K2_s": {"300 K": 10, "600 K": 18, "900 K": 20}, "doping_at_that_power_factor_per_cm3": {"300 K": 4e+20, "600 K": 9e+20, "900 K": 1e+21}, "seebeck_coefficient_at_that_power_factor_microvolt_per_K": {"300 K": -154, "600 K": -178, "900 K": -200}, "gap_of_these_bands_eV": 5.09}, "structure": {"cell": {"a": 5.62, "b": 5.776, "c": 9.712, "beta": 125.07}, "sites": [["Li", "2a", 0, 0, 0], ["La", "4e", 0.238, 0.0509, 0.7482], ["Nb", "2d", 0.5, 0, 0.5], ["O", "4e", 0.1677, 0.1901, 0.454], ["O", "4e", 0.2603, 0.7156, 0.4482], ["O", "4e", 0.3531, 0.0311, 0.2596]], "relaxed_in": "r²SCAN", "starting_structure": "a calculated one from the Open Quantum Materials Database"}, "ground_state": {"method": "r²SCAN", "program": "dft", "energy_above_hull_meV_per_atom": 5, "magnetic_order": "none"}, "notes_on_the_results": {"notes": ["The bands are r²SCAN's, corrected by a fit to HSE06's own levels at 38 k-points. Near the edges the fit misses a point that is left out of it by about 8 meV, on average.", "The bands have a gap of 5.09 eV, against a gap of 3.95 eV in r²SCAN with spin–orbit coupling. HSE06 places f bands only roughly, so these results would be unreliable if the narrow f bands of La lay near a band edge, which this calculation doesn't tell.", "Within 0.3 eV of their bottom, the conduction bands have minima at Γ (one valley), at the zone-boundary point k = (0.5, 0, 0) (one valley, 0.03 eV higher) and at the zone-boundary point k = (0.5, 0.5, −0.5) (one valley, 0.15 eV higher). Here k is in the reciprocal axes of the conventional cell. Valleys with a barrier of under 15 meV between them count as one.", "The highest power factor is sought among the dopings of 10¹⁷ to 10²¹ per cm³ that give the coefficient the carriers' own sign, and leave the Fermi level within 0.5 eV of the gap. At 900 K it is still rising at one of those limits."]}, "run_times": {"this_property": ["r²SCAN+SOC single point with band energies, 7 runs (20 atoms, 36 k-points): from 12 s (bands at 8 k-points) to 40 s (bands at 73 k-points) on 16 vCPUs (AMD EPYC), summing to 3.0 min.", "Gaussian-process model of a hybrid's correction to the bands, 3 runs: 2 to 3 s each on 4 vCPUs (AMD EPYC), summing to 8 s.", "HSE06+SOC single point with band energies, 3 runs (20 atoms, 18 k-points, light settings): from 90 s (bands at 9 k-points) to 1.7 min (bands at 12 k-points) on 16 vCPUs (AMD EPYC), summing to 4.8 min.", "BoltzTraP2, band interpolation and Boltzmann transport (20 atoms, 21 bands, 224 irreducible k-points): 9 s on 4 vCPUs (AMD EPYC).", "BoltzTraP2, band interpolation and search for valleys (20 atoms, 21 bands, 224 irreducible k-points): 4 s on 4 vCPUs (AMD EPYC).", "Together these used 2.1 vCPU-hours."]}}